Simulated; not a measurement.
{"material": "amorphous In₅₁Sn₄₉ oxide", "nominal_atomic_percent": {"In": 18.58, "O": 63.57, "Sn": 17.85}, "how_its_cells_were_made": "The learned potential PET-MAD-S 1.6 cooled 6 melts of about 97 atoms (starting temperature 3300 to 4000 K) at 74 to 87 K/ps, with its pressure corrected to DFT's, to 45% of their starting temperature, and then to 300 K in a few ps. VASP, in r²SCAN+rVV10 without spin, then relaxed each glass's atoms and volume at 0 K. Springs kept the hot anions from pairing. So fast a quench leaves more disorder than a real glass has, and the composition may really crystallise or unmix.", "cell": "Number 4 of 6. One cell's values scatter about the glass's.", "atoms_in_the_cell": {"In": 18, "O": 63, "Sn": 18}, "structure": {"method": "A learned potential's quench, last relaxed in r²SCAN+rVV10 by our DFT code.", "cubic_cell_side_angstrom": 10.863, "positions_angstrom": {"In": [[7.97, 1.82, 0.6], [0.83, 5.36, 6.28], [3.44, 5.25, 4.5], [0.76, 1.55, 0.67], [4.13, 6.61, 0.93], [8.49, 5.24, 10.02], [3.82, 6.36, 8.3], [9.14, 7.45, 7.02], [1.55, 9.34, 1.32], [6.77, 2.91, 4.15], [5.61, 3.46, 10.27], [7.23, 9.56, 5.19], [1.2, 9.07, 8.01], [3.85, 9.82, 10.02], [1.13, 8.34, 4.81], [4.25, 9.29, 6.94], [6.47, 8.0, 9.15], [6.99, 0.6, 8.17]], "O": [[0.66, 3.53, 3.13], [2.13, 6.09, 0.32], [5.57, 9.88, 8.69], [8.22, 0.01, 1.7], [2.7, 0.29, 0.6], [7.01, 4.44, 6.67], [5.58, 5.09, 0.71], [2.62, 1.02, 5.7], [5.49, 10.61, 5.96], [4.56, 7.63, 9.99], [1.71, 5.69, 8.47], [8.41, 1.83, 7.02], [1.82, 3.38, 0.29], [10.73, 3.81, 7.56], [3.44, 5.14, 2.46], [3.06, 8.09, 2.06], [5.54, 2.07, 8.5], [8.22, 9.91, 7.07], [3.63, 10.54, 3.22], [4.61, 4.6, 8.94], [5.68, 1.83, 0.59], [7.97, 6.65, 8.61], [10.74, 10.5, 0.6], [7.62, 7.54, 5.56], [5.16, 2.56, 5.57], [6.04, 9.49, 3.53], [6.03, 4.91, 4.04], [8.52, 8.66, 2.82], [0.19, 1.8, 5.86], [8.19, 6.25, 0.91], [7.69, 3.38, 10.0], [7.57, 3.54, 2.18], [1.6, 6.34, 4.56], [4.72, 7.02, 4.65], [3.05, 9.08, 5.15], [0.7, 1.86, 9.35], [8.39, 0.43, 9.76], [2.68, 2.94, 7.98], [8.84, 3.17, 4.57], [10.37, 7.91, 0.48], [2.13, 3.81, 5.37], [2.83, 10.61, 8.21], [10.22, 8.34, 8.91], [0.32, 7.64, 6.63], [5.52, 7.42, 7.32], [0.54, 0.77, 2.9], [9.84, 2.61, 1.2], [9.6, 5.57, 6.09], [5.86, 7.41, 2.03], [1.85, 8.67, 10.13], [7.64, 8.74, 10.74], [10.71, 5.46, 1.85], [10.49, 9.83, 4.99], [8.43, 0.33, 4.49], [5.77, 1.32, 3.29], [0.12, 10.77, 7.65], [4.35, 5.17, 6.42], [2.85, 7.97, 7.59], [5.15, 10.04, 0.9], [10.55, 5.18, 9.98], [3.22, 2.16, 3.17], [8.64, 5.76, 3.36], [0.26, 8.58, 2.84]], "Sn": [[9.77, 10.39, 3.1], [1.67, 4.71, 1.76], [6.81, 5.55, 2.24], [0.71, 6.92, 10.04], [9.39, 9.61, 10.3], [1.6, 1.29, 7.53], [8.93, 3.74, 6.55], [1.09, 3.83, 9.2], [4.35, 0.92, 1.77], [4.24, 8.61, 3.57], [4.36, 0.92, 4.7], [1.49, 2.12, 4.31], [9.54, 3.92, 2.76], [4.6, 3.36, 7.31], [6.86, 9.26, 1.69], [9.63, 0.38, 6.21], [9.63, 7.11, 2.18], [6.19, 6.12, 5.81]]}}, "density": {"method": "The volume that VASP's r²SCAN+rVV10 gave after the learned potential's quench.", "known_error": "It was 4% from the measured density (root mean square) in 45 oxide glasses and dense films.", "g_per_cm3": 6.75}, "thermal_conductivity": {"method": "Calculated by the harmonic theory of Allen and Feldman, in r²SCAN+rVV10 without spin, by our plane-wave PAW DFT code. That relaxed the cell's atoms again at its volume, to 0.003 eV/Å, and found its force constants by perturbation theory, at 500 eV and Γ. They were interpolated to 4×4×4 wavevectors, with the long-ranged forces of the Born charges. A mode's diffusivity sums its couplings to the others by the heat flux, and we gave that sum's delta function a Gaussian's standard deviation of 1.1 meV, which is four spacings of the lower half of the modes. The modes have Bose–Einstein statistics, and the structure is frozen at every temperature. Anharmonicity, the long free paths of sound waves, any electrons' heat and a film's interfaces are left out.", "known_error": "It usually reads low, and it failed its check on films. For about 55 bulk oxide glasses at room temperature, it gave a median 0.8 of the measured value, and 0.65 to 1.1 for eight in ten. About a quarter of those were measured as diffusivities, which we multiplied by our own heat capacities. For 19 oxide and nitride films the median was 0.8 too, but that range was 0.5 to 1.6, and it predicted the changes between one laboratory's films no better than assuming none. In–Zn and In–Ga–Zn oxides read 0.45 to 0.75, and no oxide of Hf or Zr could be checked. Other temperatures are nearly unchecked, and the cold values can be much lower still, as Si₃N₄'s was at 100 K.", "at_300_k_w_per_m_k": 0.817, "along_x_y_and_z_at_300_k_w_per_m_k": [0.838, 0.818, 0.794], "by_temperature_w_per_m_k": {"100 K": 0.442, "150 K": 0.59, "200 K": 0.694, "250 K": 0.766, "300 K": 0.817, "400 K": 0.878, "500 K": 0.911, "600 K": 0.931}}, "dielectric_response": {"method": "Perturbation theory in r²SCAN+rVV10 by our DFT code, on a shifted 2×2×2 mesh, with the ions' part from the harmonic modes at Γ. One soft mode can dominate that part in a cell.", "known_error": "These weren't themselves checked against measurements. In 356 oxide cells both constants were a median 2% above those of a method in VASP, whose static constant erred by about 25% against measured oxides. That one was 1.6 to 1.8 times too high for five of nine films with much La or Zr, and only 0.4 to 0.6 of the four highest measured constants, those of Nb₂O₅, SrTa₂O₆, LaLuO₃ and a bismuth borate.", "electronic_dielectric_constant": 4.46, "static_dielectric_constant": 14.4, "mean_born_charges_e": {"In": 3.31, "O": -2.11, "Sn": 4.08}}, "run_times": ["r²SCAN+rVV10 relaxation, perturbation theory with a field and Allen–Feldman sums in our DFT code (99 atoms): 600 s on 16 vCPUs (AMD EPYC)."]}